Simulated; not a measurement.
{"formula": "SrPF", "space_group": "Cmcm", "property": "band gap", "method": {"name": "HSE06, without phonons or spin–orbit coupling", "program": "dft", "known_error": "In our tests HSE06 closed several narrow gaps, of up to 0.3 eV, and an optical one of 0.75 eV. A zero can also be false where the real crystal has a lower symmetry."}, "notes": ["The calculation keeps the crystal's symmetry, so it could miss a gap that needs orbitals or charges to order, or atoms to pair."], "structure": {"cell": {"a": 4.173, "b": 13.932, "c": 3.961}, "sites": [["Sr", "4c", 0, 0.1488, 0.25], ["P", "4c", 0, 0.4606, 0.25], ["F", "4c", 0, 0.7445, 0.25]], "relaxed_in": "r²SCAN", "starting_structure": "a calculated one from the Alexandria database"}, "values": {"band_gap_eV": 0.0}, "ground_state": {"method": "r²SCAN", "program": "dft", "energy_above_hull_meV_per_atom": 26, "band_gap_eV": 0.0, "magnetic_order": "none"}, "run_times": {"this_property": ["HSE06 single point with band energies (6 atoms, 189 k-points, bands at 5 k-points): 18 s on 16 vCPUs (AMD EPYC)."]}}